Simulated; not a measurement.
{"formula": "Bi2Te2Se", "space_group": "P2_1/m", "property": "infrared spectrum", "method": {"name": "r²SCAN+rVV10, from the harmonic vibrations at Γ and the Born charges, with the response to a field in r²SCAN", "program": "dft", "known_error": "In our tests of r²SCAN on 200 measured infrared and Raman lines of 41 crystals, half of the frequencies were within 1.6% and nine in ten within 7%, soft ones worst, but no intensity was compared with a measurement."}, "notes": ["By symmetry, the optical modes are 10Ag + 5Bg, seen in Raman spectra alone; and 4Au + 8Bu, seen in infrared spectra alone.", "Only a few kinds of bond are examined in naming a mode's motion, so it may also stretch others.", "The lines are at their harmonic, transverse frequencies. Stability away from Γ wasn't calculated. Intensities are areas, averaged over directions and for a mole of the formula as it's written. A relative one has the largest as 100, and is null where symmetry forbids the line. Brackets give the direction of the field that is absorbed. Only the main shares of the kinetic energy are given.", "The remaining notes are on the crystal's structure and ground state.", "The ground state's two gaps alone don't show whether spin–orbit coupling has inverted the bands.", "Without spin–orbit coupling, the gap in r²SCAN+rVV10 of a compound of Pb, Bi or Po can be far wider than the real one, as it is in PbTe and Bi₂Te₃.", "With spin–orbit coupling a gap in r²SCAN+rVV10 is usually too narrow, unless the bands are inverted, so it needn't be nearer the real one than the gap without."], "caution": "Some of these results are doubtful; see the notes after them.", "structure": {"cell": {"a": 6.26, "b": 4.349, "c": 12.386, "beta": 101.61}, "sites": [["Bi", "2e", 0.1125, 0.25, 0.1495], ["Bi", "2e", 0.2796, 0.25, 0.5878], ["Te", "2e", 0.6333, 0.25, 0.2397], ["Te", "2e", 0.8106, 0.25, 0.6152], ["Se", "2e", 0.7451, 0.25, 0.9628]], "relaxed_in": "r²SCAN+rVV10", "starting_structure": "a calculated one from the Alexandria database"}, "values": {"infrared_active_lines": 12, "strongest_line_cm-1": 58, "its_intensity_km_per_mol": 970, "total_intensity_km_per_mol": 2652, "highest_polar_longitudinal_frequency_cm-1": 167, "lines": [{"frequency_cm-1": 24, "symmetry": "Bu (⊥ b)", "relative_intensity": 3, "raman_active": false, "kinetic_energy": "Bi 83%"}, {"frequency_cm-1": 27, "symmetry": "Au (∥ b)", "relative_intensity": 0, "raman_active": false, "kinetic_energy": "Bi 77%"}, {"frequency_cm-1": 28, "symmetry": "Bg", "relative_intensity": null, "raman_active": true, "kinetic_energy": "Bi 63%, Te 37%"}, {"frequency_cm-1": 31, "symmetry": "Ag", "relative_intensity": null, "raman_active": true, "kinetic_energy": "Bi 73%, Te 20%"}, {"frequency_cm-1": 36, "symmetry": "Ag", "relative_intensity": null, "raman_active": true, "kinetic_energy": "Te 51%, Bi 48%"}, {"frequency_cm-1": 40, "symmetry": "Bu (⊥ b)", "relative_intensity": 37, "raman_active": false, "kinetic_energy": "Bi 60%, Te 36%"}, {"frequency_cm-1": 47, "symmetry": "Ag", "relative_intensity": null, "raman_active": true, "kinetic_energy": "Bi 63%, Te 35%"}, {"frequency_cm-1": 47, "symmetry": "Bg", "relative_intensity": null, "raman_active": true, "kinetic_energy": "Bi 88%"}, {"frequency_cm-1": 58, "symmetry": "Ag", "relative_intensity": null, "raman_active": true, "kinetic_energy": "Bi 57%, Te 43%"}, {"frequency_cm-1": 58, "symmetry": "Bu (⊥ b)", "relative_intensity": 100, "raman_active": false, "kinetic_energy": "Te 61%, Bi 35%"}, {"frequency_cm-1": 59, "symmetry": "Au (∥ b)", "relative_intensity": 36, "raman_active": false, "kinetic_energy": "Te 71%, Bi 29%"}, {"frequency_cm-1": 68, "symmetry": "Bg", "relative_intensity": null, "raman_active": true, "kinetic_energy": "Te 82%, Bi 17%"}, {"frequency_cm-1": 79, "symmetry": "Ag", "relative_intensity": null, "raman_active": true, "kinetic_energy": "Bi 69%, Se 16%, Te 15%"}, {"frequency_cm-1": 86, "symmetry": "Ag", "relative_intensity": null, "raman_active": true, "kinetic_energy": "Te 74%, Bi 25%"}, {"frequency_cm-1": 88, "symmetry": "Bu (⊥ b)", "relative_intensity": 27, "raman_active": false, "kinetic_energy": "Te 50%, Bi 35%"}, {"frequency_cm-1": 96, "symmetry": "Ag", "relative_intensity": null, "raman_active": true, "kinetic_energy": "Te 88%"}, {"frequency_cm-1": 98, "symmetry": "Bu (⊥ b)", "relative_intensity": 4, "raman_active": false, "kinetic_energy": "Te 83%"}, {"frequency_cm-1": 100, "symmetry": "Au (∥ b)", "relative_intensity": 12, "raman_active": false, "kinetic_energy": "Te 84%, Bi 16%"}, {"frequency_cm-1": 105, "symmetry": "Bg", "relative_intensity": null, "raman_active": true, "kinetic_energy": "Te 79%, Bi 21%"}, {"frequency_cm-1": 115, "symmetry": "Bu (⊥ b)", "relative_intensity": 19, "raman_active": false, "kinetic_energy": "Te 60%, Se 27%"}, {"frequency_cm-1": 124, "symmetry": "Au (∥ b)", "relative_intensity": 26, "raman_active": false, "kinetic_energy": "Se 76%, Bi 23%", "motion": "stretches Bi–Se"}, {"frequency_cm-1": 132, "symmetry": "Ag", "relative_intensity": null, "raman_active": true, "kinetic_energy": "Te 64%, Bi 26%"}, {"frequency_cm-1": 136, "symmetry": "Bg", "relative_intensity": null, "raman_active": true, "kinetic_energy": "Se 88%", "motion": "stretches Bi–Se"}, {"frequency_cm-1": 139, "symmetry": "Ag", "relative_intensity": null, "raman_active": true, "kinetic_energy": "Se 91%", "motion": "stretches Bi–Se"}, {"frequency_cm-1": 143, "symmetry": "Bu (⊥ b)", "relative_intensity": 5, "raman_active": false, "kinetic_energy": "Se 46%, Bi 30%, Te 24%"}, {"frequency_cm-1": 155, "symmetry": "Ag", "relative_intensity": null, "raman_active": true, "kinetic_energy": "Se 70%, Bi 25%", "motion": "stretches Bi–Se"}, {"frequency_cm-1": 163, "symmetry": "Bu (⊥ b)", "relative_intensity": 4, "raman_active": false, "kinetic_energy": "Se 67%, Bi 24%", "motion": "stretches Bi–Se"}]}, "ground_state": {"method": "r²SCAN+rVV10", "program": "dft", "energy_above_hull_meV_per_atom": 95, "magnetic_order": "none"}, "notes_on_the_results": {"notes": ["The Born charges, as means over directions and each element's atoms, are 6.11 for Bi, −4.57 for Te and −3.09 for Se. A line's dipole needn't follow from the mean Born charges, since their principal values run from 4.38 to 8.40 for Bi, from −8.03 to −2.58 for Te and from −4.29 to −0.92 for Se.", "Spin–orbit coupling more than halves the gap in r²SCAN+rVV10, so these values, which leave it out, may be far off.", "The remaining notes are on the crystal's structure and ground state.", "Started from a learned potential's guess instead, DFT relaxes the crystal into another form, with space group P2_1/m and 34.88 Å³ per atom, which is 52 meV per atom lower.", "The crystal lies 95 meV per atom above another structure of this formula, one from the Materials Project in space group R-3m."]}, "run_times": {"this_property": ["r²SCAN+rVV10 finite-difference Γ-point phonons with their ground state (10 atoms, 72 k-points): 71 s on 16 vCPUs (AMD EPYC).", "r²SCAN DFPT permittivity and Born charges with their ground state (10 atoms, 72 k-points, 490-point k-mesh for the density and further k-points of its own for the field's response): 7.3 min on 16 vCPUs (Intel Xeon).", "Together these used 2.3 vCPU-hours."]}}